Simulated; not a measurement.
{"formula": "Y9Mg5Rh4", "space_group": "P4/mmm", "property": "relaxed structure and formation energy", "method": {"name": "r²SCAN", "program": "dft", "known_error": "On alloys and other crystals with few anions or none in our tests, it missed measured formation enthalpies by 0.05 eV per atom and volumes by 1.5% on average. Its competing phases and elements may have used any of our builds. Put on one zero, their energies agreed within 0.13 meV per atom in nine of ten, but about one magnetic run in fifty ended in another state."}, "notes": ["A learned potential took the relaxation's first steps, and DFT finished it. No distortion of lower symmetry was looked for, except any that an order of spins or orbitals brings, so the crystal may be unstable against one.", "The hull is built from a list of measured and predicted phases of these elements, in the same method. Most of those were relaxed by a learned potential and then loosely by DFT, which in a few left the potential's cell as it was.", "In our tests the cohesive energies of 22 transition metals missed by 0.4 eV per atom on average, and a compound carries its elements' errors in proportion.", "The states at the Fermi level are averaged over about 0.1 eV.", "A label such as Y1 counts that element's sites, in the structure's order.", "The formation energy is relative to hcp Y (ferromagnetic in r²SCAN, unlike the real metal; the moments lower that metal by about 40 meV per Y atom), hcp Mg and fcc Rh.", "Our list of phases has no other structure of this formula, so none was compared."], "values": {"formation_energy_eV_per_atom": -0.487, "energy_above_hull_meV_per_atom": 0, "cohesive_energy_eV_per_atom": 4.23, "band_gap_eV": 0.0, "states_at_fermi_level_per_eV_per_atom": 0.62, "unenhanced_sommerfeld_coefficient_mJ_per_K2_per_mol_of_atoms": 1.46, "density_g_per_cm3": 4.98, "volume_Å3_per_atom": 24.68, "magnetic_order": "none", "dimensions_of_bonding": 3, "is_polar": false, "nearest_neighbours_Å": {"Y–Rh": 2.81, "Mg–Mg": 3.15, "Y–Mg": 3.28}, "neighbours": {"Y1": "4 Rh at 2.90 Å and 10 Y (8 at 3.57 and 2 at 3.77 Å)", "Y2": "2 Rh at 2.81 Å (84° apart), 6 Mg (2 at 3.28 and 4 at 3.31 Å) and 2 Y at 3.56 Å", "Y3": "4 Rh at 2.95 Å, 4 Mg at 3.43 Å and 4 Y (2 at 3.56 and 2 at 3.57 Å)", "Mg1": "8 Y at 3.28 Å", "Mg2": "1 Mg at 3.15 Å, 8 Y (4 at 3.31 and 4 at 3.43 Å) and 2 Rh at 3.41 Å", "Rh": "7 Y (2 at 2.81, 1 at 2.90 and 4 at 2.95 Å) and 2 Mg at 3.41 Å"}, "shortest_distances_of_other_pairs_Å": {"Rh–Rh": 3.77}, "lowest_mixture_of_other_formulas": [{"formula": "Y4MgRh", "space_group": "F-43m", "share_of_atoms": 0.5, "formation_energy_eV_per_atom": -0.4, "structure_is_from": "the Materials Project"}, {"formula": "YMgRh", "space_group": "Pnma", "share_of_atoms": 0.417, "formation_energy_eV_per_atom": -0.664, "structure_is_by_analogy": true}, {"formula": "YMg2", "space_group": "P6_3/mmc", "share_of_atoms": 0.083, "formation_energy_eV_per_atom": -0.108, "structure_is_from": "the Materials Project"}], "energy_above_that_mixture_meV_per_atom": -2}, "structure": {"cell": {"a": 10.86, "c": 3.766}, "sites": [["Y", "1a", 0, 0, 0], ["Y", "4k", 0.3249, 0.3249, 0.5], ["Y", "4m", 0.2793, 0, 0.5], ["Mg", "1c", 0.5, 0.5, 0], ["Mg", "4n", 0.1451, 0.5, 0], ["Rh", "4j", 0.1888, 0.1888, 0]], "relaxed_in": "r²SCAN", "before_relaxation": {"source": "a guess, made by putting other elements into another crystal's structure, and relaxing or resizing it with learned potentials", "space_group": "P4/mmm", "cell": {"a": 11.027, "c": 3.673}, "sites": [["Y", "1a", 0, 0, 0], ["Y", "4k", 0.3223, 0.3223, 0.5], ["Y", "4m", 0.2796, 0, 0.5], ["Mg", "1c", 0.5, 0.5, 0], ["Mg", "4n", 0.1446, 0.5, 0], ["Rh", "4j", 0.1852, 0.1852, 0]]}}, "notes_on_the_results": {"notes": ["The relaxed crystal is itself among the listed phases, one built by analogy with a form of Tb₉Mg₅Ni₄.", "No lower state came from starting with parallel spins."]}, "run_times": {"relaxation_and_ground_state": ["The learned potential PET-MAD, first guess at the structure, which DFT may not use (18 atoms): 10 s on 4 vCPUs (Intel Xeon).", "r²SCAN single point, 4 runs (18 atoms): from 17 s (80 k-points, light settings) to 33 s (80 k-points, spin-polarised, light settings) on 4 vCPUs (AMD EPYC), summing to 1.9 min.", "r²SCAN single point (18 atoms, 224 k-points): 13 s on 16 vCPUs (AMD EPYC).", "r²SCAN relaxation (18 atoms, 80 k-points, 5 steps): 13 s on 16 vCPUs (AMD EPYC).", "r²SCAN single point with band energies (18 atoms, 108 k-points, bands at 78 k-points): 18 s on 16 vCPUs (AMD EPYC).", "Together these used 20 vCPU-minutes."]}}